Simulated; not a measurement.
{"formula": "La3Pd2Sn4", "space_group": "C2/m", "property": "plasma frequency and Fermi velocity", "method": {"name": "r²SCAN", "program": "The DFT code and BoltzTraP2 26.3.1", "known_error": "In our tests on 28 metals, its plasma frequencies missed the measured ones by 13% in the median and were mostly too high, most of all in the magnets Fe and FeSn, at 1.7 and 2.6 times the measured."}, "notes": ["BoltzTraP2 interpolated the bands from 1690 irreducible k-points. The sums over the Fermi surface are at 300 K, without spin–orbit coupling. The plasma frequency is Drude's, unscreened. All electrons are taken to have one mean free path λ, which isn't calculated. Correlations that make electrons heavier are left out."], "values": {"plasma_frequency_eV": 2.45, "rms_fermi_velocity_1e5_m_per_s": 3.46, "resistivity_times_mean_free_path_1e-16_ohm_m2": 30.3, "lowest_plasma_frequency_eV": 2.12, "highest_plasma_frequency_eV": 2.94, "resistivity_times_mean_free_path_along_best_axis_1e-16_ohm_m2": 21.7, "resistivity_times_mean_free_path_along_worst_axis_1e-16_ohm_m2": 40.0}, "structure": {"cell": {"a": 11.914, "b": 4.702, "c": 9.068, "beta": 103.67}, "sites": [["La", "2a", 0, 0, 0], ["La", "4i", 0.3394, 0, 0.3424], ["Pd", "4i", 0.4024, 0, 0.7248], ["Sn", "4i", 0.0629, 0, 0.3843], ["Sn", "4i", 0.2723, 0, 0.9199]], "relaxed_in": "r²SCAN", "starting_structure": "a calculated one from the Alexandria database"}, "ground_state": {"method": "r²SCAN", "program": "dft", "energy_above_hull_meV_per_atom": 19, "magnetic_order": "none"}, "notes_on_the_results": {"notes": ["The plasma frequency is 2.94 eV at 4° from a, 2.18 along b and 2.12 at 4° from the normal to the ab plane, with a root mean square of 2.45. On their own k-mesh, these sums have 0.52 states per eV and atom at the Fermi level.", "The resistivity times λ is 21.7 × 10⁻¹⁶ Ω m² at 3° from a, 35.9 along b and 40.0 at 3° from the normal to the ab plane, with a harmonic mean of 30.3."]}, "run_times": {"this_property": ["r²SCAN single point with band energies, 7 runs (9 atoms, 200 k-points): from 11 s (bands at 86 k-points) to 54 s (bands at 1,690 k-points) on 16 vCPUs (AMD EPYC), summing to 3.1 min.", "BoltzTraP2, band interpolation and Boltzmann transport, 4 runs (9 atoms): from 2 s (5 bands, 86 irreducible k-points) to 16 s (6 bands, 1,690 irreducible k-points) on 4 vCPUs (Intel Xeon), summing to 23 s.", "Together these used 51 vCPU-minutes."]}}